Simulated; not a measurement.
{"what": "The least recoil energy that knocks F off a surface, as in sputtering and in the ion step of plasma atomic layer etching", "surface": "fluorinated monoclinic ZrO₂(001), with 7.5 bridging F per nm²", "kick": "It's given to the F atom, along the outward normal.", "series": "Other records change the material, its ending, the modifier, its coverage, the kicked atoms or the angle.", "method": "Born–Oppenheimer molecular dynamics in plane-wave PAW DFT, with r²SCAN in VASP, a cutoff of 400 eV and no dipole correction. It has Γ alone, Gaussian smearing of 0.08 eV, whose free energy it follows, and the PAW files F, O and Zr_sv.", "search": "The kicked atoms are given one common velocity, and the rest start still, at 0 K. Velocity Verlet moves them on VASP's forces, with no thermostat and a time step that keeps each move under about 0.1 Å. As bonds stretch, the electrons are solved again from spin-polarised starts, and a lower state is taken. A trial near the threshold then goes back to about where that state became the lower. The energy that it still gains is added to the outward motion of the kicked atoms and their ligands. A trial ends once the leading atom has turned back, or has come clear, with whatever it carries, by 2.5 Å more than the covalent radii's sum and at least 4 Å, or by 0.8 Å less once it's over the whole slab and pulled by under 0.2 eV/Å. One that does neither in 1.6 ps or 700 steps, or that nears the slab's next image, counts as not leaving. One that is clear counts as leaving if it has energy to spare. That is its kinetic energy along the normal, less the binding that remains and the numerical drift of the total energy, of which a hot molecule, or one with atoms that weren't kicked, is charged only its rise's share. The binding comes from the slab and the fragment calculated apart, each neutral and as it stands. Kicks are tried until one that takes it off and one that doesn't lie within 6%. That assumes that a stronger kick never does less, which can fail where the atom runs into others or can take them with it. Where that seemed likely, a weaker kick was tried too.", "limits": "This is one site and one direction, and counts only the first flight. What leaves is taken to be neutral, and the electrons stay in their lowest state that was found. Their total spin is free to change, which a real flight may be too quick for, and would then cost more. There are no vibrations, which would spread the threshold, and no spin–orbit coupling, which would lower it for a heavy open-shell atom. It isn't the ion energy at which sputtering begins, since an ion passes on only part of its energy, and that has to be turned outwards.", "check_against_measurements": "Three thresholds in r²SCAN were checked against electron-beam damage. A threshold's largest part is the energy to free an atom, which was checked by 24 elements' cohesive energies, without zero-point or spin–orbit terms. In r²SCAN those are a mean of 0.36 eV (6%) off, and the differences between elements 0.51 eV (25%), of which 94% have the right sign. The three thresholds meet the marks that were set beforehand, and those differences miss theirs, of 20%. Neither check has a surface of this sort, so it's unchecked.", "slab": "Zr₃₂F₁₆O₅₆, over 107 Å². The slab was cut from the bulk crystal, with 4 trilayers, of which the lowest is held. Water was split on it, at places that were sought with the learned potential PET-MAD and ranked in r²SCAN+rVV10, and each OH was then replaced by F. Its back has the same ending, which is held too. Its lattice is r²SCAN+rVV10's, from our DFT code. Its free atoms were relaxed in r²SCAN in VASP, to a largest force of 0.04 eV/Å.", "threshold_in_r²SCAN": {"eV": 8.03, "between_eV": [7.991, 8.43], "found": "where the spare energy vanishes, by interpolation", "the_F_leaves_just_above_it_as": "F", "ratio_to_the_frozen_removal_energy": 1.14}, "doubts": ["Some of these results are doubtful; see the notes after them."], "the_kicked_atoms": {"about": "In r²SCAN, before the kick. Bonds are judged by distance, up to 1.25 times the covalent radii's sum, but none is counted between a compound's cations, and only one for an H on a non-metal. Bader's charges scatter by about 0.1 e between like atoms.", "kicked_mass_Da": 19.0, "depth_of_the_F_under_the_highest_atom_Å": 0.0, "bonds_to_the_rest_Å": {"F–Zr": [2.11, 2.14]}, "Bader_charges_e": {"the_kicked_F": -0.75, "mean_of_the_atoms_that_hold_it": {"Zr": 2.67}}, "the_slab's_gap_on_these_k_points_eV": 4.43}, "frozen_removal_energy": {"about": "The energy to take the kicked atoms far away with every atom frozen, theirs and the slab's, as single points on the r²SCAN structure. The slab and the free atoms are each neutral, and each the lowest that a few starting spins led to. The other methods start from r²SCAN's electronic states, and only rVV10 has long-range dispersion. Nothing relaxes, so it's more than a desorption energy.", "eV": {"r²SCAN": 7.03, "r²SCAN+rVV10": 7.11, "PBEsol": 7.3, "RPBE": 6.52, "HSE06": 6.83}, "the_methods": "agree that it costs energy", "spread_eV": 0.78, "spread_%_of_r²SCAN's": 11.1, "moments_in_r²SCAN_μB": {"free F": 1, "the slab that is left": 1.0}}, "trials_in_r²SCAN": [{"kick_eV": 7.991, "outcome": "F comes clear, but would fall back", "after_fs": 63, "steps_calculated": 41, "highest_rise_Å": 3.64, "kinetic_energy_along_the_normal_eV": 1.6, "binding_that_remains_eV": 1.59, "spare_eV": -0.04, "gained_by_changes_of_spin_state_eV": 0.02, "drift_of_the_total_energy_%_of_the_kick": 0.8}, {"kick_eV": 8.43, "outcome": "F leaves", "after_fs": 57, "steps_calculated": 40, "highest_rise_Å": 3.56, "kinetic_energy_along_the_normal_eV": 2.09, "binding_that_remains_eV": 1.55, "spare_eV": 0.47, "gained_by_changes_of_spin_state_eV": 0.02, "drift_of_the_total_energy_%_of_the_kick": 0.8}, {"kick_eV": 10.14, "outcome": "F leaves", "after_fs": 45, "steps_calculated": 39, "highest_rise_Å": 3.48, "kinetic_energy_along_the_normal_eV": 3.85, "binding_that_remains_eV": 1.49, "spare_eV": 2.28, "gained_by_changes_of_spin_state_eV": 0.03, "drift_of_the_total_energy_%_of_the_kick": 0.8}], "the_slowest_flight_that_left": {"about": "In r²SCAN, after the kick of 8.43 eV. The rise, the kinetic energy and the pull are along the normal, for the centre of mass of the kicked atoms with any ligands that hung on them, less any that have broken away. Their moment is that within the PAW spheres, which hold only part of it.", "columns": ["fs", "rise_Å", "kinetic_energy_eV", "the_cell's_potential_energy_eV", "pull_back_eV_per_Å", "moment_μB"], "rows": [[5.94, 0.54, 7.46, 0.99, 3.0, 0.0], [12.47, 1.07, 5.78, 2.61, 2.98, 0.0], [18.62, 1.52, 4.56, 3.74, 2.42, 0.0], [27.01, 2.05, 3.47, 4.74, 1.75, 0.0], [36.57, 2.58, 2.72, 5.41, 1.09, 0.0], [45.35, 3.02, 2.35, 5.71, 0.61, 0.29], [56.61, 3.56, 2.09, 5.98, 0.38, 0.34]], "hardest_pull_eV_per_Å": 3.22, "at_a_rise_of_Å": 0.8, "as_F_comes_clear": {"angle_from_the_normal_deg": 8, "kinetic_energy_of_its_sideways_motion_eV": 0.04, "kinetic_energy_of_the_slab_eV": 0.39, "largest_move_of_an_atom_of_the_slab_Å": 0.41}}, "least_energy_of_a_particle_that_could_give_the_kick": {"about": "By the kinematics of one elastic head-on collision, from the r²SCAN threshold. They hold only for one direct hit from behind the atom, as by an electron that has crossed a thin foil, and aren't thresholds for a plasma's ions.", "an_ion_eV": {"He": 14.0, "Ne": 8.03, "Ar": 9.19, "Kr": 13.3, "Xe": 18.2}, "an_electron_keV": 65.3}, "tests_of_the_method": {"The frozen removal energy in r²SCAN on a shifted 2×2 mesh": {"eV": 7.03, "difference_eV": 0.0, "difference_%": 0.0}}, "structure": {"about": "In Å, with atoms counted from 0.", "cell": [[10.255, 0.0, 0.0], [0.0, 10.464, 0.0], [0.0, 0.0, 24.5]], "symbols": ["F", "F", "F", "F", "O", "O", "O", "O", "F", "F", "F", "F", "Zr", "Zr", "Zr", "Zr", "Zr", "Zr", "Zr", "Zr", "O", "O", "O", "O", "O", "O", "O", "O", "O", "O", "O", "O", "O", "O", "O", "O", "Zr", "Zr", "Zr", "Zr", "Zr", "Zr", "Zr", "Zr", "O", "O", "O", "O", "O", "O", "O", "O", "O", "O", "O", "O", "O", "O", "O", "O", "Zr", "Zr", "Zr", "Zr", "Zr", "Zr", "Zr", "Zr", "O", "O", "O", "O", "O", "O", "O", "O", "O", "O", "O", "O", "O", "O", "O", "O", "Zr", "Zr", "Zr", "Zr", "Zr", "Zr", "Zr", "Zr", "F", "F", "F", "F", "O", "O", "O", "O", "F", "F", "F", "F"], "positions": [[4.083, 1.178, 2.0], [9.21, 6.41, 2.0], [9.21, 1.178, 2.001], [4.082, 6.41, 2.001], [9.414, 3.775, 2.249], [4.286, 3.775, 2.25], [4.286, 9.007, 2.25], [9.413, 9.007, 2.25], [1.43, 0.992, 2.605], [1.429, 6.222, 2.605], [6.557, 0.99, 2.606], [6.558, 6.223, 2.606], [3.063, 10.194, 3.159], [3.063, 4.962, 3.159], [8.192, 4.962, 3.159], [8.191, 10.194, 3.16], [0.014, 2.413, 3.381], [0.015, 7.645, 3.381], [5.142, 2.413, 3.381], [5.143, 7.645, 3.382], [1.687, 8.81, 3.772], [6.816, 3.578, 3.772], [1.687, 3.578, 3.772], [6.815, 8.811, 3.773], [3.662, 6.481, 4.479], [3.662, 1.249, 4.48], [8.79, 6.48, 4.48], [8.789, 1.249, 4.48], [9.201, 3.918, 4.792], [4.073, 3.918, 4.792], [4.073, 9.151, 4.793], [9.201, 9.15, 4.793], [0.892, 6.83, 5.277], [0.892, 1.598, 5.277], [6.02, 1.598, 5.277], [6.02, 6.831, 5.277], [2.493, 8.032, 5.703], [2.492, 2.8, 5.703], [7.62, 2.8, 5.703], [7.62, 8.032, 5.703], [4.767, 5.459, 6.133], [4.767, 0.227, 6.133], [9.894, 5.459, 6.133], [9.894, 0.227, 6.133], [1.287, 9.474, 6.499], [6.415, 4.242, 6.499], [1.287, 4.242, 6.499], [6.415, 9.474, 6.499], [3.198, 6.565, 7.087], [8.325, 6.566, 7.088], [3.198, 1.333, 7.087], [8.325, 1.333, 7.088], [3.654, 9.116, 7.393], [8.781, 9.116, 7.393], [3.654, 3.884, 7.393], [8.781, 3.884, 7.393], [5.562, 0.974, 7.988], [0.435, 6.206, 7.988], [0.435, 0.974, 7.988], [5.562, 6.206, 7.988], [2.089, 10.223, 8.351], [2.089, 4.991, 8.351], [7.216, 10.223, 8.351], [7.216, 4.991, 8.351], [4.355, 2.425, 8.781], [4.355, 7.657, 8.781], [9.483, 7.657, 8.781], [9.482, 2.425, 8.781], [5.972, 3.604, 9.192], [0.844, 8.836, 9.192], [5.972, 8.836, 9.192], [0.844, 3.604, 9.192], [2.771, 1.303, 9.704], [7.899, 1.303, 9.704], [7.898, 6.535, 9.705], [2.771, 6.535, 9.704], [3.204, 9.209, 10.0], [3.204, 3.976, 10.0], [8.331, 9.209, 10.0], [8.332, 3.976, 10.0], [5.14, 1.67, 10.741], [0.012, 6.902, 10.74], [0.012, 1.67, 10.74], [5.139, 6.902, 10.74], [6.832, 2.801, 11.103], [6.832, 8.033, 11.103], [1.705, 2.801, 11.103], [1.705, 8.033, 11.104], [3.773, 0.273, 11.347], [3.772, 5.505, 11.347], [8.9, 5.505, 11.347], [8.9, 0.273, 11.347], [5.438, 4.26, 11.848], [5.438, 9.493, 11.847], [0.31, 4.261, 11.847], [0.31, 9.493, 11.848], [2.532, 1.444, 12.265], [7.659, 1.444, 12.265], [7.659, 6.676, 12.265], [2.532, 6.676, 12.265], [7.904, 4.036, 12.487], [2.776, 9.268, 12.487], [2.776, 4.036, 12.487], [7.904, 9.269, 12.487]], "held_atoms": [0, 1, 2, 3, 4, 5, 6, 7, 8, 9, 10, 11, 12, 13, 14, 15, 16, 17, 18, 19, 20, 21, 22, 23, 24, 25, 26, 27], "kicked_atoms": [100], "direction_of_the_kick": [0, 0, 1], "moves_of_over_0.2_Å_by_the_end_of_the_trial_at_8.43_eV": {"O 79": [-0.06, -0.02, 0.4], "F 100": [0.16, 0.18, 3.56]}}, "notes_on_the_results": {"doubts": ["At 7.991 eV much binding remained where the trajectory stopped, 1.59 eV (20% of the kick). That usually means that the fragment still shares charge with the slab, which r²SCAN exaggerates. Any further loss to the slab is neglected.", "At 8.43 eV much binding remained where the trajectory stopped, 1.55 eV (18% of the kick). That usually means that the fragment still shares charge with the slab, which r²SCAN exaggerates. Any further loss to the slab is neglected."]}, "run_times": ["r²SCAN relaxation in VASP (104 atoms): 657 s on 32 vCPUs (Intel Xeon).", "single point in VASP (r²SCAN), 7 runs (103 to 104 atoms): 114 to 2,034 s each on 32 vCPUs (AMD EPYC).", "single points of a free atom or molecule in VASP, in several spin states (r²SCAN) (1 atoms): 45 s on 16 vCPUs (AMD EPYC).", "a leg of a r²SCAN trajectory in VASP, 6 runs (104 atoms): 2,237 to 4,846 s each on 32 vCPUs (AMD EPYC, Intel Xeon).", "single points in VASP (r²SCAN, r²SCAN+rVV10, PBEsol, RPBE), 2 runs (103 to 104 atoms): 199 to 293 s each on 32 vCPUs (AMD EPYC).", "single points of a free atom or molecule in VASP, in several spin states (r²SCAN, r²SCAN+rVV10, PBEsol, RPBE) (1 atoms): 59 s on 16 vCPUs (AMD EPYC).", "r²SCAN single point in VASP, with Bader's charges by critic2 (104 atoms): 147 s on 32 vCPUs (AMD EPYC).", "single points in VASP (r²SCAN, HSE06), 2 runs (103 to 104 atoms): 850 to 1,529 s each on 32 vCPUs (AMD EPYC).", "single points of a free atom or molecule in VASP, in several spin states (r²SCAN, HSE06) (1 atoms): 47 s on 16 vCPUs (AMD EPYC)."]}